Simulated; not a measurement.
{"formula": "C15H18INO", "space_group": "P-1", "property": "relaxed structure and formation energy", "method": {"name": "r²SCAN+rVV10", "program": "dft", "known_error": "On molecular and organic crystals with hydrogen in our tests, none with a Hubbard U, it put 14 formation energies 0.1 eV per atom below their measured enthalpies, and made volumes 5% too small, on average. Its competing phases and elements may have used any of our builds. Put on one zero, their energies agreed within 0.13 meV per atom in nine of ten, but about one magnetic run in fifty ended in another state."}, "notes": ["The values with spin–orbit coupling rest on a further run, with no atom moved. All the others leave it out.", "The hull is built from a list of measured and predicted phases of these elements, in the same method. Most of those were relaxed by a learned potential and then loosely by DFT, which in a few left the potential's cell as it was.", "The formation energy leaves out zero-point energy, which matters with so much hydrogen.", "The cohesive energy is relative to free atoms, and not to free molecules.", "An organic compound can lie far above the hull and still keep, since its bonds change only over high barriers.", "The groups are judged by their atoms' distances, and leave out bonds to metals.", "A label such as C1 counts that element's sites, in the structure's order.", "The formation energy is relative to graphite, H₂ molecules, O₂ molecules, N₂ molecules and solid I₂.", "Our list of phases has no other structure of this formula, so none was compared.", "In a crystal of molecules, the gap in r²SCAN+rVV10 was typically 35 to 45% narrower than by G₀W₀ in our tests."], "structure": {"cell": {"a": 8.474, "b": 8.888, "c": 9.785, "alpha": 114.07, "beta": 93.49, "gamma": 98.1}, "sites": [["C", "2i", 0.0367, 0.1484, 0.2837], ["C", "2i", 0.0447, 0.783, 0.3354], ["C", "2i", 0.0994, 0.7923, 0.7743], ["C", "2i", 0.1267, 0.6904, 0.3891], ["C", "2i", 0.1276, 0.9018, 0.2929], ["C", "2i", 0.1333, 0.2187, 0.689], ["C", "2i", 0.1412, 0.1357, 0.8006], ["C", "2i", 0.1568, 0.2596, 0.9661], ["C", "2i", 0.2436, 0.3887, 0.7411], ["C", "2i", 0.2429, 0.5029, 0.9068], ["C", "2i", 0.2929, 0.9183, 0.2947], ["C", "2i", 0.2952, 0.7149, 0.4019], ["C", "2i", 0.2853, 0.4139, 1.0045], ["C", "2i", 0.3759, 0.8288, 0.354], ["C", "2i", 0.386, 0.6098, 0.4526], ["H", "2i", 0.0408, 0.2996, 0.9878], ["H", "2i", 0.062, 0.5982, 0.4215], ["H", "2i", 0.054, 0.6676, 0.7655], ["H", "2i", 0.1485, 0.8753, 0.8911], ["H", "2i", 0.1236, 0.5354, 0.9262], ["H", "2i", 0.1665, 0.1335, 0.5813], ["H", "2i", 0.18, 0.1954, 0.0377], ["H", "2i", 0.1973, 0.7848, 0.7054], ["H", "2i", 0.2112, 0.4465, 0.6664], ["H", "2i", 0.2378, 0.0633, 0.782], ["H", "2i", 0.2944, 0.4972, 0.1242], ["H", "2i", 0.3268, 0.6208, 0.9384], ["H", "2i", 0.336, 0.5905, 0.5456], ["H", "2i", 0.3762, 0.4844, 0.3614], ["H", "2i", 0.3668, 0.3685, 0.7251], ["H", "2i", 0.403, 0.377, 0.9841], ["H", "2i", 0.5056, 0.8444, 0.3584], ["H", "2i", 0.5127, 0.666, 0.4887], ["O", "2i", 0.1583, 0.245, 0.3615], ["N", "2i", 0.0173, 0.9786, 0.2418], ["I", "2i", 0.4195, 0.0409, 0.1802]], "relaxed_in": "r²SCAN+rVV10", "before_relaxation": {"source": "a measured one from the Crystallography Open Database", "space_group": "P-1", "cell": {"a": 8.705, "b": 9.084, "c": 9.941, "alpha": 114.06, "beta": 93.81, "gamma": 97.32}, "sites": [["C", "2i", 0.0307, 0.1355, 0.277], ["C", "2i", 0.0398, 0.7807, 0.3325], ["C", "2i", 0.1008, 0.8037, 0.7791], ["C", "2i", 0.119, 0.6893, 0.3858], ["C", "2i", 0.1211, 0.8944, 0.2892], ["C", "2i", 0.1332, 0.2165, 0.69], ["C", "2i", 0.1416, 0.1402, 0.8024], ["C", "2i", 0.1571, 0.265, 0.964], ["C", "2i", 0.2437, 0.3801, 0.7367], ["C", "2i", 0.2452, 0.4951, 0.8992], ["C", "2i", 0.2808, 0.9096, 0.2923], ["C", "2i", 0.2822, 0.7095, 0.3985], ["C", "2i", 0.2832, 0.4124, 0.9983], ["C", "2i", 0.361, 0.8213, 0.3529], ["C", "2i", 0.3699, 0.6075, 0.4522], ["H", "2i", 0.0569, 0.3021, 0.9848], ["H", "2i", 0.0631, 0.613, 0.4137], ["H", "2i", 0.0656, 0.6927, 0.7666], ["H", "2i", 0.1339, 0.8737, 0.8836], ["H", "2i", 0.1426, 0.5284, 0.9144], ["H", "2i", 0.1611, 0.138, 0.5954], ["H", "2i", 0.1823, 0.2123, 0.0294], ["H", "2i", 0.1878, 0.8055, 0.7234], ["H", "2i", 0.2115, 0.4338, 0.6743], ["H", "2i", 0.2277, 0.0758, 0.7873], ["H", "2i", 0.2895, 0.4896, 0.1026], ["H", "2i", 0.3231, 0.5936, 0.9254], ["H", "2i", 0.3378, 0.6145, 0.5459], ["H", "2i", 0.3474, 0.4945, 0.3793], ["H", "2i", 0.3499, 0.3587, 0.7197], ["H", "2i", 0.3848, 0.3769, 0.982], ["H", "2i", 0.4707, 0.8381, 0.3631], ["H", "2i", 0.4811, 0.6476, 0.466], ["O", "2i", 0.1492, 0.2271, 0.3519], ["N", "2i", 0.0121, 0.9695, 0.236], ["I", "2i", 0.408, 0.0297, 0.1821]]}}, "values": {"formation_energy_eV_per_atom": -0.122, "energy_above_hull_meV_per_atom": 158, "cohesive_energy_eV_per_atom": 4.75, "band_gap_eV": 3.19, "gap_is_direct": false, "least_direct_gap_eV": 3.22, "density_g_per_cm3": 1.79, "volume_Å3_per_atom": 9.17, "magnetic_order": "none", "formation_energy_with_spin_orbit_eV_per_atom": -0.121, "band_gap_with_spin_orbit_eV": 3.2, "least_direct_gap_with_spin_orbit_eV": 3.23, "covalent_groups_of_non_metals_per_formula_unit": {"C15H18INO": 1}, "dimensions_of_bonding": 0, "is_polar": false, "nearest_neighbours_Å": {"C–H": 1.08, "C–O": 1.23, "C–N": 1.37, "C–C": 1.38, "C–I": 2.1}, "neighbours": {"C1": "1 O at 1.23 Å, 1 N at 1.37 Å and 1 C at 1.51 Å", "C2 and C12": "3 C at 1.38 to 1.51 Å", "C3 and C15": "3 H at 1.09 Å and 1 C at 1.50 to 1.51 Å", "C4 and C14": "1 H at 1.08 to 1.09 Å and 2 C at 1.38 to 1.40 Å (C–C–C 120 to 121°)", "C5": "2 C at 1.39 and 1.40 Å and 1 N at 1.41 Å", "C6": "1 H at 1.10 Å and 3 C (1 at 1.51, 1 at 1.53 and 1 at 1.55 Å)", "C7": "1 H at 1.09 Å, 1 N at 1.49 Å and 2 C at 1.53 and 1.55 Å", "C8, C9, C10 and C13": "2 H at 1.09 to 1.10 Å (106 to 107° apart) and 2 C at 1.52 to 1.53 Å (C–C–C 109 to 113°)", "C11": "2 C at 1.39 and 1.40 Å (119° apart) and 1 I at 2.10 Å", "H1, H2, H3, H4, H5, H6, H7, H8, H9, H10, H11, H12, H13, H14, H15, H16, H17 and H18": "1 C at 1.08 to 1.10 Å", "O": "1 C at 1.23 Å", "N": "3 C (1 at 1.37, 1 at 1.41 and 1 at 1.49 Å)", "I": "1 C at 2.10 Å"}, "lowest_mixture_of_other_formulas": [{"formula": "CH4", "space_group": "I-43m", "share_of_atoms": 0.417, "formation_energy_eV_per_atom": -0.258, "structure_is_from": "the Materials Project"}, {"formula": "C", "share_of_atoms": 0.333}, {"formula": "NH4I", "space_group": "P4/nmm", "share_of_atoms": 0.167, "formation_energy_eV_per_atom": -0.499, "structure_is_from": "the Materials Project"}, {"formula": "H2O", "space_group": "R-3", "share_of_atoms": 0.083, "formation_energy_eV_per_atom": -1.067, "structure_is_from": "the Materials Project"}], "energy_above_that_mixture_meV_per_atom": 158}, "measured": ["Measured at 223 K: a = 8.705 Å, b = 9.084 Å, c = 9.941 Å, α = 114.06°, β = 93.81° and γ = 97.32° (Journal of the American Chemical Society, 2011; COD 4106939). The relaxed volume is 6.4% smaller. In the measured cell, the relaxed fractional coordinates put every atom but H within 0.16 Å of its measured place, and every H within 0.33 Å. A measured place of H is often rough, above all where it was found with X-rays, which hardly see H and put it too near the atom that it is bonded to."], "notes_on_the_results": {"notes": ["DFT reaches this structure both by itself and after a learned potential has taken the relaxation's first steps. No distortion of lower symmetry was looked for, except any that an order of spins or orbitals brings, so the crystal may be unstable against one.", "Its volume ends 6% smaller than in the measured structure from which it began. The calculation leaves out thermal and zero-point expansion.", "The strongest bonds, judged by their lengths, form separate C₁₅H₁₈ONI groups, and the shortest contact between those is H–H at 2.12 Å. Between atoms other than H it is C–O at 3.27 Å.", "No moments survive from a start with parallel spins.", "The band gap is indirect, from the zone-boundary point k = (0.5, −0.5, 0.5) to the zone-boundary point k = (0.5, −0.5, 0). The least direct gap lies at a point near k = (0.54, −0.41, 0.23). Here k is in the reciprocal axes of the conventional cell."]}, "run_times": {"relaxation_and_ground_state": ["The learned potential PET-MAD, first guess at the structure, which DFT may not use (72 atoms): 67 s on 4 vCPUs (AMD EPYC).", "r²SCAN+rVV10 single point, 3 runs (72 atoms): from 11 s (12 k-points) to 18 s (18 k-points, spin-polarised) on 16 vCPUs, summing to 43 s.", "r²SCAN+rVV10 relaxation, 4 runs (72 atoms): from 40 s (18 k-points, 13 steps) to 67 s (12 k-points, 13 steps) on 16 vCPUs, summing to 3.2 min.", "r²SCAN+rVV10 single point with band energies, 3 runs (72 atoms, 18 k-points): from 10 s (bands at 30 k-points) to 82 s (bands at 78 k-points) on 16 vCPUs, summing to 1.8 min.", "r²SCAN+rVV10+SOC single point with band energies (72 atoms, 12 k-points, bands at 13 k-points): 19 s on 16 vCPUs (AMD EPYC).", "Together these used 1.7 vCPU-hours."]}}